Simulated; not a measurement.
{"series": "SiH3Cl* → SiH2Cl* + H* on MnP-type RhSi(011)", "what_changes": "the layer that covers the face", "about": "These values are gathered from the members' own records, and the series may have further members that aren't given here. A pair of members is compared in the methods that have both. The methods disagree on it if two put it in opposite orders, each by more than any stated margin, and it's otherwise too close to tell if one is within that margin. Signs are counted likewise. A percentage is null where the mean size is within the margin. Agreement between methods doesn't show that they're right.", "quantities": [{"quantity": "the top above the free molecule, in eV", "methods_and_checks": ["Plane-wave PAW DFT. rev-vdW-DF2 made the structures and vibrations, from starts that learned potentials proposed, and r²SCAN+rVV10, optB88-vdW and RPBE are single points on those structures. optB88-vdW is close kin to rev-vdW-DF2, so their agreement shows little. RPBE has no dispersion, so it binds large fragments too weakly, to the slab and to each other. A star marks what is adsorbed. Energies are electronic, with no zero-point energy unless they say so. PET-MAD ran with D3 dispersion. A covered cell keeps its whole layer, and no barrier to getting through that is counted. Against 15 barriers of small molecules on Ru, Rh, Ir and NiAl, derived from measurements (three are those of functionals that match molecular beams, one of them RPBE), the mean absolute error was 0.41 eV (46% of the mean size) in rev-vdW-DF2, 0.50 (55%) in r²SCAN+rVV10, 0.35 (39%) in optB88-vdW and 0.16 (18%) in RPBE. On average rev-vdW-DF2 put the 7 from the gas 0.56 eV (77%) too low, the 5 splittings on the surface 0.29 eV (31%) too low and the 3 recombinations 0.28 eV (22%) too high. In rev-vdW-DF2, 29 differences between them of over 0.2 eV (0.87 on average) were 58% off, and 86% had the right sign. So rev-vdW-DF2 missed our pass mark (0.2 eV and 25%, with differences under 50% off and 85% right in sign). RPBE met it. Trends between faces are barely tested. No measured case had a halogen, a precursor or a large ligand, or was on Mo or a silicide. That check is of clean faces. Among spectators only two values were checked, water's binding among O on Ru and CO's barrier to burning among O on Rh (with 0.44 of a layer, against the measured 0.5), and the mean absolute error was 0.18 eV (20% of the mean size) in rev-vdW-DF2, 0.33 (37%) in r²SCAN+rVV10, 0.18 (21%) in optB88-vdW and 0.27 (30%) in RPBE. These are too few for a pass."], "members": [{"member": "none", "rev-vdW-DF2": -0.43, "optB88-vdW": -0.42, "RPBE": 0.25}, {"member": "CH2CHCH2*, 7 in the cell, or 4.4 a nm²", "note": "Its own record lists doubts. ", "r²SCAN+rVV10": 0.43, "optB88-vdW": 0.46, "RPBE": 1.53}, {"member": "PF3*, 7 in the cell, or 4.4 a nm²", "note": "Its own record lists doubts.", "rev-vdW-DF2": -0.13, "r²SCAN+rVV10": -0.37, "optB88-vdW": -0.14, "RPBE": 1.03}, {"member": "Cl*, 14 in the cell, or 8.8 a nm²", "note": "Its own record lists doubts.", "rev-vdW-DF2": 0.29, "r²SCAN+rVV10": 0.28, "optB88-vdW": 0.32, "RPBE": 1.76}, {"member": "F*, 16 in the cell, or 10.1 a nm²", "note": "The saddle's mode hardly changes the reacting Si–H distance, so it's mainly another motion, such as a turn, a slide or an approach to the slab. Its own record lists doubts. ", "rev-vdW-DF2": -0.48, "r²SCAN+rVV10": -0.55, "optB88-vdW": -0.54, "RPBE": 0.59}, {"member": "Si*, 20 in the cell, or 12.6 a nm²", "note": "Its own record lists doubts.", "rev-vdW-DF2": 0.04, "r²SCAN+rVV10": -0.02, "optB88-vdW": 0.03, "RPBE": 0.61}, {"member": "F*, 24 in the cell, or 15.2 a nm²", "note": "On the lowest proposed path DFT couldn't converge this step's saddle, so the barrier is only an estimate, which may be too high or too low. Its own record lists doubts. ", "r²SCAN+rVV10": 1.37, "optB88-vdW": 1.74, "RPBE": 3.3}]}]}